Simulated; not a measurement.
{"formula": "BaIn2SnBr6", "space_group": "R3", "property": "electric field gradients and quadrupole couplings", "method": {"name": "r²SCAN+rVV10", "program": "dft", "known_error": "In our tests on 74 crystals, 83 quadrupole couplings of various elements lay typically 10% from the measured ones, and within 25% four times in five, though small ones can be far off."}, "notes": ["The gradients are for atoms at rest. Vzz is the tensor's principal value of largest size. A coupling is the size of eQVzz/h, for the isotope's tabulated quadrupole moment Q (Stone, IAEA, INDC(NDS)-0833, 2021). A site's number counts its element's sites in the structure's order.", "Spin–orbit coupling is left out, which can move the gradients at and beside In and Sn. In our tests it moved some heavy elements' by next to nothing, and Bi's in Bi₂Se₃ by over half.", "The remaining notes are on the crystal's structure and ground state.", "The gap of a halide in r²SCAN+rVV10 is typically 25 to 35% too narrow, by our tests."], "caution": "Some of these results are doubtful; see the notes after them.", "values": {"sites": {"Ba": {"Vzz_1e21_V_per_m2": 4.33, "asymmetry": 0.0, "isotope": "137Ba", "quadrupole_coupling_size_MHz": 24.7, "highest_NQR_line_MHz": 12.3}, "In1": {"Vzz_1e21_V_per_m2": -3.0, "asymmetry": 0.0, "isotope": "115In", "quadrupole_coupling_size_MHz": 56.0, "highest_NQR_line_MHz": 9.34}, "In2": {"Vzz_1e21_V_per_m2": -3.59, "asymmetry": 0.0, "isotope": "115In", "quadrupole_coupling_size_MHz": 67.1, "highest_NQR_line_MHz": 11.2}, "Sn": {"Vzz_1e21_V_per_m2": -4.22, "asymmetry": 0.0}, "Br1": {"Vzz_1e21_V_per_m2": 8.09, "asymmetry": 0.07, "Vzz_axis": "at 33° to its shortest bond (to Sn)", "isotope": "79Br", "quadrupole_coupling_size_MHz": 60.4, "highest_NQR_line_MHz": 30.2}, "Br2": {"Vzz_1e21_V_per_m2": 14.4, "asymmetry": 0.85, "Vzz_axis": "towards a neighbouring Sn", "isotope": "79Br", "quadrupole_coupling_size_MHz": 108, "highest_NQR_line_MHz": 59.9}}}, "structure": {"cell": {"a": 8.556, "c": 16.397}, "sites": [["Ba", "3a", 0, 0, 0], ["In", "3a", 0, 0, 0.2652], ["In", "3a", 0, 0, 0.7659], ["Sn", "3a", 0, 0, 0.5161], ["Br", "9b", 0.0529, 0.4053, 0.8032], ["Br", "9b", 0.0169, 0.7574, 0.6318]], "relaxed_in": "r²SCAN+rVV10", "starting_structure": "a calculated one from the Alexandria database"}, "ground_state": {"method": "r²SCAN+rVV10", "program": "dft", "energy_above_hull_meV_per_atom": 91, "magnetic_order": "none"}, "notes_on_the_results": {"notes": ["By Löwdin's projections, Br1's p orbital along the axis of Vzz holds 1.75 electrons, and the two across it 1.83 each on average; Br2's p orbital along the axis of Vzz holds 1.69 electrons, and the two across it 1.83 each on average. These counts move charge from anions to cations, so they compare only between sites with like neighbours, and to about 0.03 electron. In our tests an imbalance of under 0.2 electron followed the gradient poorly.", "Where the asymmetry is near 1, Vzz's sign and axis say little.", "The remaining notes are on the crystal's structure and ground state.", "The crystal's relaxation moved far from the starting structure."]}, "run_times": {"this_property": ["r²SCAN+rVV10 single point with electric field gradients (10 atoms, 5×5×5 k-mesh): 27 s on 4 vCPUs (Intel Xeon).", "r²SCAN+rVV10 single point (10 atoms, 5×5×5 k-mesh): 38 s on 4 vCPUs (Intel Xeon).", "Together these used 4.3 vCPU-minutes."]}}